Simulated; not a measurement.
{"formula": "Hf2FeRu", "space_group": "P4/mmm", "property": "relaxed structure and formation energy", "method": {"name": "r²SCAN", "program": "our DFT code", "known_error": "On magnetic metals in our tests, it missed measured formation enthalpies by 0.08 eV per atom and volumes by 2% on average. Its competing phases and elements may have used any of our builds. Put on one zero, their energies agreed within 0.13 meV per atom in nine of ten, but about one magnetic run in fifty ended in another state."}, "notes": ["A learned potential took the relaxation's first steps, and DFT finished it. No distortion of lower symmetry was looked for, except any that an order of spins or orbitals brings, so the crystal may be unstable against one.", "The values with spin–orbit coupling rest on a further run, with no atom moved and the spins started along c. All the others leave it out. In our tests on six compounds, our DFT code and VASP differed by 0.01 eV per atom on average in the coupling's effect on the formation energy.", "The hull is built from a list of measured and predicted phases of these elements, in the same method. Most of those were relaxed by a learned potential and then loosely by DFT, which in a few left the potential's cell as it was.", "In our tests the cohesive energies of 22 transition metals missed by 0.4 eV per atom on average, and a compound carries its elements' errors in proportion.", "The states at the Fermi level are averaged over about 0.1 eV.", "The formation energy is relative to hcp Hf, ferromagnetic bcc Fe and hcp Ru.", "r²SCAN puts the magnetic metals Cr, Fe and Co too low in energy beside many of their compounds, so one that has been made can seem unstable, most of all where that element is among its competing phases. In our tests, the formation energies of CoSb, Co₂P, Zr₂Co, HfCo₂, FeGe, FeSi and Cr₃Si lay about 0.1 to 0.2 eV per atom above measured ones, but those of Pt's alloys with Cr or Fe (CrPt₃, FePt, FePt₃ and Fe₃Pt) lay about as far below.", "r²SCAN can give a metal moments that are too large, or that the real one lacks, and can choose the wrong order."], "structure": {"cell": {"a": 3.195, "c": 6.343}, "sites": [["Hf", "2g", 0, 0, 0.2433], ["Fe", "1c", 0.5, 0.5, 0], ["Ru", "1d", 0.5, 0.5, 0.5]], "relaxed_in": "r²SCAN", "before_relaxation": {"source": "a calculated one from the Alexandria database", "space_group": "P4/mmm", "cell": {"a": 3.2, "c": 6.368}, "sites": [["Hf", "2g", 0, 0, 0.2427], ["Fe", "1c", 0.5, 0.5, 0], ["Ru", "1d", 0.5, 0.5, 0.5]]}}, "values": {"formation_energy_eV_per_atom": -0.494, "energy_above_hull_meV_per_atom": 34, "cohesive_energy_eV_per_atom": 6.42, "band_gap_eV": 0.0, "states_at_fermi_level_per_eV_per_atom": 0.26, "unenhanced_sommerfeld_coefficient_mJ_per_K2_per_mol_of_atoms": 0.62, "density_g_per_cm3": 13.18, "volume_Å3_per_atom": 16.19, "magnetic_order": "antiferromagnetic", "kind_of_order_is_decided_in_this_method": true, "net_moment_μB_per_formula_unit": 0.0, "formation_energy_with_spin_orbit_eV_per_atom": -0.505, "band_gap_with_spin_orbit_eV": 0.0, "states_at_fermi_level_with_spin_orbit_per_eV_per_atom": 0.28, "dimensions_of_bonding": 3, "is_polar": false, "nearest_neighbours_Å": {"Hf–Fe": 2.74, "Hf–Ru": 2.79}, "neighbours": {"Hf": "4 Fe at 2.74 Å, 4 Ru at 2.79 Å and 6 Hf (1 at 3.09, 4 at 3.20 and 1 at 3.26 Å)", "Fe": "8 Hf at 2.74 Å, 2 Ru at 3.17 Å and 4 Fe at 3.20 Å", "Ru": "8 Hf at 2.79 Å, 2 Fe at 3.17 Å and 4 Ru at 3.20 Å"}, "lowest_mixture_of_other_formulas": [{"formula": "HfRu", "space_group": "Pm-3m", "share_of_atoms": 0.5, "formation_energy_eV_per_atom": -0.864, "structure_is_from": "the Materials Project"}, {"formula": "HfFe2", "space_group": "Fd-3m", "share_of_atoms": 0.375, "formation_energy_eV_per_atom": -0.256, "structure_is_from": "the Materials Project"}, {"formula": "Hf", "share_of_atoms": 0.125}], "energy_above_that_mixture_meV_per_atom": 34}, "notes_on_the_results": {"notes": ["Another structure of this formula, one built by analogy with a form of Hf₂FeOs, in space group Fm-3m, lies 20 meV per atom above the crystal.", "Its electrons could fill whole bands, but these overlap the next by at least 0.95 eV."]}, "run_times": {"relaxation_and_ground_state": ["The learned potential PET-OMat, first guess at the structure, which DFT may not use (4 atoms): 15 s on 4 vCPUs (AMD EPYC).", "Our DFT code, r²SCAN single point, 14 runs: from 6 s (4 atoms, 128 k-points, spin-polarised) to 46 s (8 atoms, 400 k-points, spin-polarised, light settings) on 4 vCPUs (AMD EPYC), summing to 4.9 min.", "Our DFT code, r²SCAN single point (8 atoms, 1,734 k-points, spin-polarised): 24 s on 16 vCPUs (AMD EPYC).", "Our DFT code, r²SCAN relaxation, 2 runs (4 atoms, spin-polarised): 16 s (576 k-points, 4 steps) and 17 s (486 k-points, 7 steps) on 4 vCPUs (AMD EPYC).", "Our DFT code, r²SCAN relaxation, 6 runs (spin-polarised): from 17 s (8 atoms, 256 k-points, 6 steps) to 43 s (8 atoms, 1,734 k-points, 4 steps) on 16 vCPUs (AMD EPYC), summing to 2.6 min.", "Our DFT code, r²SCAN single point (4 atoms, 576 k-points, spin-polarised, light settings): 29 s on 4 vCPUs (AMD EPYC).", "Our DFT code, r²SCAN single point with band energies (8 atoms, 1,734 k-points, bands at 198 k-points, spin-polarised): 36 s on 16 vCPUs (AMD EPYC).", "Our DFT code, r²SCAN single point with density of states (8 atoms, 243 k-points, 1,944-point k-mesh for the density of states, spin-polarised): 16 s on 16 vCPUs (AMD EPYC).", "Our DFT code, r²SCAN+SOC single point with density of states (8 atoms, 243 k-points, 1,944-point k-mesh for the density of states): 43 s on 16 vCPUs (AMD EPYC).", "Together these used 99 vCPU-minutes."]}}